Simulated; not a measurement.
{"formula": "TlScS2", "space_group": "P6_3/mmc", "property": "phonon spectrum", "method": {"name": "harmonic phonons by finite displacements in r²SCAN", "program": "The DFT code for the forces and phonopy 4.13 for the interpolation, with our own scripts for the force constants and sums", "known_error": "In our tests of r²SCAN on insulators without moments, the highest optical frequency at Γ, without any longitudinal shift, was typically 1.3% from the measured one (91 crystals) and the entropy at 298 K 1.2% (62), with nine in ten within about 6 and 4%, but one soft polar mode was 30% too low."}, "notes": ["The force constants are from frozen waves at 8 distinct wavevectors, on a superlattice that is at least 15 Å across.", "The LO–TO splitting is from Born charges and ε∞ found by perturbation theory with r²SCAN.", "The sums over the modes are given whether or not the crystal survives to each temperature, and leave out anharmonicity and thermal expansion.", "An instability between the calculated wavevectors could be missed, as could a weak one to a uniform strain.", "The Debye temperature is that of a Debye spectrum with the same mean frequency, and can lie far from the usual one, which rests on the sound waves.", "The dispersion's lines are in the reciprocal axes of the conventional cell, and run from Γ up to the wave that doubles the primitive cell. A point with * is interpolated, which is least sure for the lowest branches, and can make a real mode imaginary. At ζ = 0 the longitudinal modes have their shift for that direction.", "The vibrations are calculated without spin–orbit coupling, which can shift them with such heavy atoms.", "The remaining notes are on the crystal's structure and ground state.", "With spin–orbit coupling a gap in r²SCAN is usually too narrow, so it needn't be nearer the real one than the gap without."], "caution": "The crystal's structure or ground state is in some doubt; see the notes after the results.", "structure": {"cell": {"a": 3.785, "c": 14.961}, "sites": [["Tl", "2c", "1/3", "2/3", 0.25], ["Sc", "2a", 0, 0, 0], ["S", "4f", "1/3", "2/3", 0.5945]], "relaxed_in": "r²SCAN", "starting_structure": "a calculated one from the Materials Project"}, "values": {"has_imaginary_modes": false, "highest_frequency_cm-1": 367, "optical_frequencies_at_gamma_cm-1": [33, 33, 54, 54, 58, 58, 76, 76, 115, 209, 209, 212, 212, 218, 218, 220, 220, 290, 292, 312, 367], "frequencies_at_zone_boundary_cm-1": {"A": [23, 23, 23, 23, 47, 47, 56, 56, 56, 56, 131, 131, 210, 210, 210, 210, 219, 219, 219, 219, 291, 291, 367, 367], "M": [23, 28, 41, 42, 57, 60, 133, 137, 139, 141, 197, 201, 201, 204, 208, 214, 219, 220, 249, 250, 283, 289, 290, 299], "L": [26, 26, 41, 41, 58, 58, 137, 137, 138, 138, 201, 201, 204, 204, 208, 208, 217, 217, 251, 251, 285, 285, 295, 295]}, "dispersion_cm-1": {"(ζ, 0, 0)": {"ζ = 0": [0, 0, 0, 33, 33, 54, 54, 58, 63, 76, 76, 115, 209, 209, 212, 212, 218, 220, 220, 291, 292, 312, 341, 367], "ζ = 1/8*": [24, 26, 35, 39, 39, 56, 71, 73, 87, 93, 97, 104, 209, 212, 218, 218, 221, 221, 243, 284, 296, 301, 334, 344], "ζ = 1/4": [31, 36, 38, 39, 44, 52, 99, 103, 106, 110, 150, 153, 208, 213, 217, 221, 230, 235, 253, 268, 272, 280, 310, 334], "ζ = 3/8*": [26, 32, 40, 40, 52, 58, 125, 128, 128, 128, 187, 193, 205, 212, 215, 219, 221, 230, 245, 247, 265, 273, 308, 318], "ζ = 1/2": [23, 28, 41, 42, 57, 60, 133, 137, 139, 141, 197, 201, 201, 204, 208, 214, 219, 220, 249, 250, 283, 289, 290, 299]}, "(ζ, ζ, 0)": {"ζ = 0": [0, 0, 0, 33, 33, 54, 54, 58, 63, 76, 76, 115, 209, 209, 212, 212, 218, 220, 220, 291, 292, 312, 341, 367], "ζ = 1/6*": [31, 34, 39, 41, 45, 53, 108, 116, 118, 122, 161, 163, 215, 215, 216, 220, 235, 236, 259, 262, 265, 279, 304, 318], "ζ = 1/4": [24, 25, 47, 48, 54, 56, 129, 135, 162, 164, 197, 197, 201, 217, 221, 228, 230, 234, 253, 258, 265, 268, 289, 289], "ζ = 1/3*": [21, 21, 53, 53, 54, 54, 138, 143, 195, 195, 201, 201, 212, 212, 215, 215, 219, 227, 264, 264, 268, 268, 274, 279], "ζ = 1/2": [23, 28, 41, 42, 57, 60, 133, 137, 139, 141, 197, 201, 201, 204, 208, 214, 219, 220, 249, 250, 283, 289, 290, 299]}, "(0, 0, ζ)": {"ζ = 0": [0, 0, 0, 33, 33, 54, 54, 58, 58, 76, 115, 140, 209, 209, 212, 212, 218, 218, 220, 220, 291, 292, 367, 367], "ζ = 1/8*": [6, 6, 12, 33, 33, 54, 54, 58, 58, 74, 116, 140, 209, 209, 212, 212, 218, 218, 220, 220, 291, 292, 367, 367], "ζ = 1/4*": [12, 12, 24, 30, 30, 55, 55, 57, 57, 67, 121, 138, 210, 210, 212, 212, 218, 218, 220, 220, 291, 292, 367, 367], "ζ = 3/8*": [18, 18, 27, 27, 36, 56, 56, 57, 57, 58, 126, 135, 210, 210, 211, 211, 219, 219, 220, 220, 291, 291, 367, 367], "ζ = 1/2": [23, 23, 23, 23, 47, 47, 56, 56, 56, 56, 131, 131, 210, 210, 210, 210, 219, 219, 219, 219, 291, 291, 367, 367]}}, "density_of_states": {"bin_width_cm-1": 20, "percent_of_modes": [0, 11, 14, 1, 2, 4, 8, 3, 2, 5, 16, 9, 7, 8, 5, 3, 1, 0, 0]}, "mean_frequency_cm-1": 170, "mean_frequency_by_element_cm-1": {"Tl": 43, "Sc": 201, "S": 218}, "debye_temperature_of_the_mean_frequency_K": 326, "widest_gap_cm-1": 0, "zero_point_energy_meV_per_atom": 31.6, "vibrational_free_energy_meV_per_atom": {"50 K": 30, "100 K": 25, "200 K": 2, "298 K": -31, "600 K": -175, "1000 K": -425}, "vibrational_entropy_J_per_K_mol_atoms": {"50 K": 6.8, "100 K": 14.7, "200 K": 27.7, "298 K": 36.7, "600 K": 53.5, "1000 K": 66.1}, "isochoric_heat_capacity_J_per_K_mol_atoms": {"50 K": 8.2, "100 K": 15.3, "200 K": 21.5, "298 K": 23.3, "600 K": 24.5, "1000 K": 24.8}, "isochoric_specific_heat_at_298_K_J_per_g_K": 0.297, "mean_on_site_force_constant_N_per_m": {"Tl": 27, "Sc": 121, "S": 96}, "rms_displacement_along_one_axis_at_298_K_Å": {"Tl": 0.163, "Sc": 0.091, "S": 0.092}, "rms_displacement_along_one_axis_at_0_K_Å": {"Tl": 0.047, "Sc": 0.047, "S": 0.052}, "rms_displacement_by_axis_at_298_K_Å": {"Tl": {"c": 0.209, "perpendicular to c": 0.134}, "Sc": {"c": 0.098, "perpendicular to c": 0.087}, "S": {"c": 0.094, "perpendicular to c": 0.091}}}, "ground_state": {"method": "r²SCAN", "program": "dft", "energy_above_hull_meV_per_atom": 0, "magnetic_order": "none"}, "notes_on_the_results": {"notes": ["The optical frequencies at Γ are without the shift of the longitudinal modes, which takes none above the highest.", "The zone's boundary is listed only where a wave doubles the cell. The softest mode there has 76% of its kinetic energy on Tl and 14% on S, and moves the atoms mostly perpendicular to c. Tl moves furthest.", "The spectrum has no gap wider than 6 cm⁻¹.", "The remaining notes are on the crystal's structure and ground state.", "Without spin–orbit coupling, a narrow gap in r²SCAN of a compound of Sb, Te, Hg or Tl can be too wide as well as too narrow."]}, "run_times": {"this_property": ["r²SCAN single point (8 atoms, 256 k-points): 10 s on 4 vCPUs (AMD EPYC).", "r²SCAN single point, 35 runs: from 10 s (8 atoms, 256 k-points) to 60 s (32 atoms, 64 k-points) on 16 vCPUs (AMD EPYC), summing to 21 min.", "r²SCAN DFPT permittivity and Born charges with their ground state (8 atoms, 98 k-points, further k-points of its own for the field's response): 39 s on 4 vCPUs (AMD EPYC).", "phonopy, phonon spectrum and thermal properties from given force constants (8 atoms): 2 s on 4 vCPUs (Intel Xeon).", "phonopy, phonon density of states from given force constants (8 atoms): 2 s on 4 vCPUs (Intel Xeon).", "phonopy, phonon dispersion from given force constants (8 atoms): 1 s on 4 vCPUs (Intel Xeon).", "Together these used 5.6 vCPU-hours."]}}